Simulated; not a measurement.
{"formula": "C6H4N2O2S3", "space_group": "P2_1/c", "property": "spin–orbit splittings at the band edges", "method": {"name": "r²SCAN with spin–orbit coupling", "program": "dft", "known_error": "In our tests on 11 semiconductors with no atom heavier than tellurium, r²SCAN's split-off energies were typically 5% under the measured ones (in Carrier and Wei, arXiv:cond-mat/0403409), while its gaps are usually too narrow, and its spin splittings have had only one test against measurement (Sakano et al., arXiv:1205.3005)."}, "notes": ["The bands, and so the gap, were made self-consistent with spin–orbit coupling, with no atom moved.", "The crystal has an inversion, which with time reversal keeps every level twofold, so no band's spins are split.", "Coordinates of k are in the reciprocal axes of the conventional cell.", "The remaining notes are on the crystal's structure and ground state.", "In a crystal of molecules, the gap in r²SCAN+rVV10 was typically 35 to 45% narrower than by G₀W₀ in our tests."], "structure": {"cell": {"a": 5.64, "b": 21.466, "c": 7.548, "beta": 112.72}, "sites": [["C", "4e", 0.0091, 0.0679, 0.2945], ["C", "4e", 0.1373, 0.5877, 0.5127], ["C", "4e", 0.2322, 0.0603, 0.2634], ["C", "4e", 0.3122, 0.2257, 0.2621], ["C", "4e", 0.4337, 0.7174, 0.2089], ["C", "4e", 0.4555, 0.6814, 0.7361], ["H", "4e", -0.0075, 0.0625, 0.4317], ["H", "4e", 0.1703, 0.191, 0.2549], ["H", "4e", 0.3375, 0.6728, 0.1879], ["H", "4e", 0.4212, 0.0478, 0.3647], ["O", "4e", 0.2196, 0.6, 0.8697], ["O", "4e", 0.4138, 0.0663, 0.715], ["N", "4e", 0.201, 0.5837, 0.3638], ["N", "4e", 0.302, 0.7294, 0.7078], ["S", "4e", 0.1793, 0.0731, 0.0291], ["S", "4e", 0.2335, 0.1976, 0.7356], ["S", "4e", 0.3601, 0.6039, 0.746]], "relaxed_in": "r²SCAN+rVV10", "starting_structure": "a measured one from the Crystallography Open Database"}, "values": {"r²SCAN_gap_without_the_coupling_eV": 3.35, "r²SCAN_gap_with_the_coupling_eV": 3.35, "valence_top_at": "near k = (0, 0.33, 0)", "conduction_bottom_at": "near k = (0.13, 0, −0.54)", "valence_spin_splitting_meV": 0, "valence_spin_splitting_coefficient_α_eV_Å": 0, "conduction_spin_splitting_meV": 0, "conduction_spin_splitting_coefficient_α_eV_Å": 0}, "ground_state": {"method": "r²SCAN+rVV10", "program": "dft", "energy_above_hull_meV_per_atom": 347, "magnetic_order": "none"}, "notes_on_the_results": {"notes": ["Without the coupling, neither edge is a threefold level that lies clear of the other bands, so no split-off energy is given."]}, "run_times": {"this_property": ["r²SCAN single point, 2 runs (68 atoms): 15 s (12 k-points) and 17 s (60 k-points) on 16 vCPUs (Intel Xeon).", "r²SCAN single point with band energies, 2 runs (68 atoms, 12 k-points): 21 s (bands at 22 k-points) and 43 s (bands at 68 k-points) on 16 vCPUs (Intel Xeon).", "r²SCAN+SOC single point with band energies (68 atoms, 12 k-points, with a search for the band edges over many further k-points): 36 s on 16 vCPUs (Intel Xeon).", "Together these used 35 vCPU-minutes."]}}